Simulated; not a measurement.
{"formula": "Ru4CuGa5", "space_group": "P4/mmm", "property": "optical response and colour of a metal", "method": {"name": "r²SCAN", "program": "dft", "known_error": "In our tests on 21 metals, its reflectance near 633 nm missed the measured one by 4 percentage points in the median, but by 19 to 28 in copper, TiN and AuAl₂, and in an earlier test by 38 in VN."}, "notes": ["The spectrum is that of independent particles, without local fields or spin–orbit coupling. The free electrons' damping isn't calculated, but taken as 0.1 eV. The transitions between bands are smeared by 0.1 eV, and their lifetimes, which would smooth peaks and dips, are left out.", "A reflectance is a flat surface's at normal incidence, and the colour is that of its mirror reflection in daylight. They and ε are means over polarisations. The film is free-standing and has that mean ε, and the sunlight is AM1.5G. The sphere is far smaller than the wavelength, and a value for a range is a mean over photon energy.", "These are the figures of the magnetic order that is given, and can change much with that order. The plasma energy and colour can be far off if the moments are false.", "The lowest plasmon is taken as the first energy at which ε₁ rises through zero with an ε₂ under 2, or under 5 if that zero is sharp. The strongest peak of energy loss can lie far higher. Over 8 eV ε₁ often grazes zero, so the plasmon can be many eV wide, and another zero could have counted. Its energy hasn't been tested against measurement."], "caution": "The crystal's structure or ground state is in some doubt; see the notes after the results.", "values": {"unscreened_plasma_energy_of_free_electrons_eV": 5.47, "least_unscreened_plasma_energy_over_polarisations_eV": 3.64, "polarisation_of_plasmon_and_onset": "across c", "lowest_plasmon_eV": 19.57, "interband_onset_eV": null, "reflectance_percent": {"450 nm": 44, "550 nm": 41, "633 nm": 41, "650 nm": 41}, "permittivity_at_633_nm": {"ε1": 2.4, "ε2": 12}, "interband_ε2": {"0.5 eV": 82, "0.75 eV": 26, "1 eV": 16, "1.25 eV": 13, "1.5 eV": 9.1, "2 eV": 11, "3 eV": 13, "5 eV": 8.2}, "colour_CIELAB": {"L*": 70, "a*": 0, "b*": -3, "C*": 3}, "sunlight_absorbed_by_an_opaque_piece_percent": 42, "daylight_through_a_10_nm_film_percent": 35, "width_of_hyperbolic_range_eV": 0.0, "absorption_of_a_small_sphere_in_water_um2_per_um3": {"400 to 700 nm": 16, "700 to 1350 nm": 9.1}, "mean_interband_ε2_from_800_to_2500_nm": 23}, "structure": {"cell": {"a": 3.041, "c": 14.535}, "sites": [["Ru", "2g", 0, 0, 0.1923], ["Ru", "2g", 0, 0, 0.3983], ["Cu", "1a", 0, 0, 0], ["Ga", "1d", 0.5, 0.5, 0.5], ["Ga", "2h", 0.5, 0.5, 0.1004], ["Ga", "2h", 0.5, 0.5, 0.2975]], "relaxed_in": "r²SCAN", "starting_structure": "a calculated one from the Alexandria database"}, "ground_state": {"method": "r²SCAN", "program": "dft", "energy_above_hull_meV_per_atom": 49, "magnetic_order": "ferromagnetic", "kind_of_order_is_decided_in_this_method": false}, "notes_on_the_results": {"notes": ["The free electrons' plasma energy is 5.47 eV (6.2 across c and 3.6 along c). The plasmon is given for light polarised across c, where the crystal conducts best. That polarisation's ε₁ first rises through zero at 1.75 eV, but with an ε₂ of 9.1 that is too damped to count as a plasmon. The lowest zero that is sharp, or has little loss, is the plasmon at 19.57 eV.", "Up to 8 eV, the mean ε₂ of the transitions between bands has local peaks of 14 at 2.7 eV and 10 at 7.2 eV. For light polarised across c, the ε₂ of the transitions between bands is already over 1 at 0.3 eV, the lowest energy that is looked at, so no onset is given. A clear window, in which it stays under 1 just above the plasmon, is looked for only where the plasmon lies under 5 eV.", "Between 0.5 and 5 eV, a small sphere of it in water absorbs with its most prominent peak at 1.64 eV, where its cross-section for each volume is 20 μm² per μm³ and ε is −3.3 + 8.4i for the polarisation that absorbs most. By 5 eV that cross-section has risen further, to 48. The sphere's plasmon needs ε₁ near −3.5 and a small ε₂.", "From 6.99 eV to 7.30 eV, ε₁ is negative for one polarisation and positive for another, and that is the widest of several such stretches. But to count as hyperbolic it has to be larger in size than ε₂ in both, and no such range is 0.05 eV wide. Within that stretch it comes nearest at 7.27 eV, where ε is −0.45 + 9.1i across c and 0.78 + 13i along c.", "The remaining notes are on the crystal's structure and ground state.", "The magnetic order is undecided, since the lowest states are too close to rank with confidence. DFT often gives a metal weak moments that the real one lacks, so this one's may not be real."]}, "run_times": {"this_property": ["r²SCAN single point with independent-particle optics (10 atoms, 676 k-points, 338-point k-mesh for the optics, 139 bands, k·p interpolation between the k-points, spin-polarised): 4.6 min on 4 vCPUs (AMD EPYC)."]}}